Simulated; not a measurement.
{"film": "amorphous In₂O₃", "defect": "one added H", "method": "Plane-wave PAW DFT in VASP 6.6.1, with the potentials In_d, Ga_d_GW, Zn, O and H, at 450 eV, in a periodic amorphous cell of about 72 metal atoms, made self-consistent at the one k-point (¼, ¼, ¼). Each run begins with a rough one in PBEsol, which in a charged cell gives a BRMIX warning, as it starts from neutral atoms. Every run is a single point at a structure that r²SCAN relaxed in our DFT code, in a cell that a learned potential had quenched. A defect's structure is a minimum from a search about one site. It needn't be the lowest there, nor its charge the stable one. The cell has one defect for about 100 O, and a uniform background cancels any charge. Its O are matched to the perfect film's by the least movement, which also names any vacant site, and a distance from the defect is from the nearest of that site and its H. r²SCAN and LAK are meta-GGAs, and HSE06 is a screened hybrid. A shift is a core electron's binding energy, as XPS sees it, less its element's mean in the perfect cell. An initial-state shift has no hole, and is that of the depth of r²SCAN's 1s level, for the metals too. A shift with the hole comes from the cost in total energy of taking an electron from one atom's O 1s, In 3d, Ga 2p or Zn 2p shell and out of the cell, while the valence electrons relax, without spin, and the atoms and the other core electrons are held. That cost less the 1s level's depth is set against its mean over eight O, or two atoms of that metal, drawn at random from the perfect cell, and the difference is added to the initial-state shift. A defect's cell is aligned with the perfect one on the levels of the half of the atoms that lie furthest from the defect. The atoms described are any hydroxyl's O, the nearest metal to any H on metal and, where electrons are trapped, the nearby metal or pair of metals whose spheres gain most s electrons in r²SCAN. Beside an H, those must also match the metals that hold the electrons in our DFT code. If that leaves no O or no metal, the most changed one is added, which is that within 4 Å whose 1s level the defect moves most, up or down. In, Ga and Zn count as bonded to O within 2.65, 2.35 and 2.5 Å, and to H within 2.45, 2.2 and 2.25, and H to O within 1.3.", "film's_making": "The film is modelled by 7 cubic, periodic and stoichiometric cells of 180 atoms, with no surface and no hydrogen of their own. A learned potential cooled each from a melt, at 30 K/ps from 1,900 to 700 K, at no pressure. Most compositions were cooled more slowly, but those like this one then tend to crystallise. 5 more of this film's cells were dropped for beginning to crystallise. r²SCAN relaxed the cells to zero pressure, though a cube keeps a shear stress of about 1 GPa, and aged them: it put a vacancy (neutral, and +2) or a proton at each O, or a hydride beside each metal atom, relaxed, undid that and relaxed again, and kept any form that was over 0.04 eV lower with no O–O or metal–metal bond. A wider search can still find lower ones. A sputtered or ALD film isn't made so, and its structure may differ.", "known_errors": "An initial-state shift can have the wrong sign beside a defect: in our first 450 or so defects, r²SCAN's hole added 0.4 to 1.0 eV at a hydroxyl, and took 0.3 to 1.0 eV from a metal with trapped electrons, 0.2 ± 0.1 from a hydride's metal and 0.1 ± 0.2 from an O beside a vacancy. Beside a charged defect that was alone, with no free carriers, the shifts would be roughly 0.2 eV higher for each positive charge and lower for each negative one, which can be 100% of them, and that isn't added. The few drawn atoms leave the zero of the shifts with a hole unsure by about 0.04 eV, or 8% of a shift of 0.5 eV. In five defects' cells, a cutoff of 600 eV or four k-points moved r²SCAN's shifts by at most 0.01 eV, or 2% of their mean size. Between gases, such shifts were within about 5% of those of PySCF with all electrons, though each metal had only two or three gases. No larger cell was tried, and no second code has repeated a film.", "lab_check": "Against hydroxyls' measured O 1s shifts in eight crystalline hydroxides and oxyhydroxides, r²SCAN's were 14% (0.16 eV) off on average, mostly too small, which passes our bar of 25%. LAK's and HSE06's were 12% off. In amorphous InGaZnO₄, ZnGa₂O₄ and ZnAl₂O₄, seven separations of O 1s from a metal's line, less the same in that metal's own oxide, were 92% (0.23 eV) off in r²SCAN, which misses that bar, though the sources themselves scatter by 0.1 to 0.3 eV. The shifts of metal–metal bonds in GaSe and InSe had the right sign and were 33% too small, but are too few for a test. No shift at a vacancy or a hydride was checked.", "series": "XPS shifts: added H atoms in amorphous In₂O₃", "cell": {"name": "cell 3, site 165", "atoms_with_no_defect": "In72 O108", "side_Å": 13.46, "film's_density_g/cm³": 6.77}, "charge": "+1", "hydrogen_is": "a hydroxyl", "atoms_within_4_Å_of_the_defect_or_described_below,_by_their_numbers_in_this_cell,_xyz_in_Å": "H 180: 0.00 0.00 0.00; O 165: 0.68 0.65 -0.30; O 131: -1.18 -1.20 0.75; In 43: 1.91 1.40 1.28; O 146: -2.02 1.69 0.56; In 71: -0.37 2.62 -0.56; In 8: -1.68 0.21 2.26; O 150: 0.26 1.28 2.70; In 59: 0.08 -2.69 1.44; In 57: 1.69 -1.41 -2.49; In 18: -3.09 1.03 -1.21; O 89: -0.11 -2.49 -2.42; O 118: -1.54 2.07 -2.39; O 123: -3.09 -0.98 -1.43; O 159: 0.93 3.33 1.07; O 124: -0.40 -1.22 3.39; O 98: 2.69 -2.37 -0.79; In 29: -3.30 -1.82 0.42; O 158: 3.01 0.14 -2.42; O 135: 3.17 -0.05 2.26; O 84: 2.09 -2.69 2.07", "about_this_form": ["The film doesn't go back once this defect is undone, so its changes include a lasting rearrangement."], "atoms": [{"line": "O 1s of atom 165", "is": "a hydroxyl's O", "neighbours_(and_how_many_O_each_metal_has)": "In at 2.14 Å (5 O), In at 2.25 Å (6 O); H at 0.989 Å", "from_the_defect_Å": 0.99, "in_the_perfect_film": "In at 2.09 Å (5 O), In at 2.12 Å (5 O), In at 2.21 Å (6 O)", "moved_from_there_Å": 0.18, "initial-state_shift_in_r²SCAN_eV": 0.55, "of_which_the_change_from_the_perfect_film_eV": 0.71, "shift_with_the_hole_eV": {"r²SCAN": 1.22, "LAK": 1.38, "HSE06": 1.23}}, {"line": "In 3d of atom 43", "is": "the most changed metal within 4 Å", "neighbours": "O at 2.12, 2.14, 2.15, 2.18 and 2.18 Å; nearest metal In at 3.18 Å", "from_the_defect_Å": 2.69, "in_the_perfect_film": "O at 2.09, 2.11, 2.16, 2.19 and 2.19 Å; nearest metal In at 3.11 Å", "moved_from_there_Å": 0.1, "initial-state_shift_in_r²SCAN_eV": 0.59, "of_which_the_change_from_the_perfect_film_eV": 0.2, "shift_with_the_hole_eV": {"r²SCAN": 0.6, "LAK": 0.61, "HSE06": 0.64}}], "other_atoms_within_4_Å": {"columns": "the atom (and its neighbours), its distance from the defect in Å, its initial-state shift in r²SCAN, and the change in that from the perfect film, in eV", "rows": ["O 131 (In3) 1.84 -0.36 0.19", "O 146 (In4) 2.70 0.09 0.02", "In 71 (6 O) 2.71 0.07 0.04", "In 8 (6 O) 2.83 0.15 -0.01", "O 150 (In4) 3.00 0.55 -0.03", "In 59 (5 O) 3.05 -0.12 -0.11", "In 57 (5 O) 3.32 -0.16 -0.19", "In 18 (6 O) 3.47 0.01 -0.07", "O 89 (In3) 3.48 -0.31 -0.30", "O 118 (In4) 3.52 0.64 -0.07", "O 123 (In3) 3.55 -0.41 -0.01", "O 159 (In4) 3.62 -0.07 -0.01", "O 124 (In4) 3.63 -0.24 -0.03", "O 98 (In3) 3.67 -0.24 -0.47", "In 29 (5 O) 3.80 -0.36 0.16", "O 158 (In3) 3.86 -0.41 0.08", "O 135 (In3) 3.89 0.65 -0.12", "O 84 (In3) 3.98 -0.21 -0.13"]}, "initial-state_shifts_in_r²SCAN_of_the_cell's_107_O_other_than_a_hydroxyl's": {"mean_change_from_the_perfect_film_of_the_12_within_4_Å_eV": -0.07, "greatest_eV": {"here": 0.89, "at_the_same_sites_in_the_perfect_film": 0.77}, "number_over_+0.8_eV": {"here": 1, "at_the_same_sites_in_the_perfect_film": 0}}, "rough_addition_to_the_shifts_beside_the_defect_if_it_were_alone,_with_no_background_or_free_carriers,_as_a_point_charge_in_the_film's_calculated_static_permittivity_eV": 0.16, "mean_seconds_for_one_hole_on_16_vCPUs,_with_the_last_two_starting_from_r²SCAN's_orbitals": {"the start in PBEsol": 228, "r²SCAN": 340, "LAK": 504, "HSE06": 2411}, "run_times": ["r²SCAN ground state, with core levels and field gradients, in VASP, 2 runs (180 to 181 atoms): 461 to 777 s each on 16 vCPUs (AMD EPYC, Intel Xeon).", "single points with a core hole in r²SCAN, then LAK, then HSE06, in VASP, 2 runs (181 atoms): 3,372 to 3,596 s each on 16 vCPUs (AMD EPYC, Intel Xeon).", "LAK ground state, with core levels and field gradients, in VASP (181 atoms): 768 s on 16 vCPUs (AMD EPYC).", "HSE06 ground state, with core levels and field gradients, in VASP (181 atoms): 2,789 s on 16 vCPUs (AMD EPYC)."]}